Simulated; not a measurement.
{"material": "amorphous SiO₂/largely crystalline HfO₂ with an oxide layer of 50% Mo and 50% Y", "family": "dipole layers between amorphous silica and largely crystalline hafnia", "design": {"dopant": "Y", "codopant": "Mo", "share": 50}, "added_cations_1e14_per_cm2": {"Mo": 3.63, "Y": 3.63}, "method": "Learned potentials made this structure. NEP89 quenched the two films, and PET-MAD relaxed them, and then, with every mass set to 25 u, melted the middle of the stack at 5000 K, held it at 3200 K for 4.5 ps, cooled it to 1400 K in 9 ps and then to 100 K, and relaxed it. r²SCAN at 500 eV (PAW, Γ point, dipole correction) then relaxed it for up to 12 steps, towards 0.12 eV/Å. Atoms tagged 0 stayed where the potentials put them, and those tagged 2 moved as one body. The undoped stacks' and crystalline oxides' values were calculated beforehand in the DFT code, with the same PAW files. A threshold shift is the vacuum step of a blank, which is the same stack with a layer of HfO₂, less this stack's.", "check_against_measurements": "This method missed its check: for six elements, differences between mean shifts were 0.32 V off, where 0.25 was allowed and predicting no change gives 0.44. That supports a large change's direction, and not its size. The other quantities are unchecked. No measured shift was compared for Mo. Measured with Y alone, in other stacks: −0.14 V for 0.1 nm of its oxide, and −0.22 V for 0.7 nm (Zheng et al., IEEE Transactions on Electron Devices, 2022).", "limits": "There is no silicon channel, gate metal or fixed charge, and the layer was put at the interface by hand. The potentials have no explicit long-range electrostatics. PET-MAD's energies favour large dipoles more than r²SCAN's do, so it probably exaggerates differences between layers. The slab's free faces can set its gap. The melt's height is fixed by an assumed volume for each oxide, which the added thickness mostly repeats.", "note": "This is one small glass. Its step scatters from glass to glass by 0.6 to 1.2 V, depending on the layer, so only the mean of many is a prediction. A state's shares are as the DFT code divides it among the atoms, and another division would give other shares.", "zero_of_the_shifts": "The blank only adds HfO₂ to HfO₂, which should shift nothing, yet its vacuum step lies 0.26 ± 0.05 V from that of the stack with no layer, for an unknown cause. So the zero of these shifts is unsure by about that much, and those from the blank were mostly more negative than the measured ones. This layer's mean shift is negative from the blank and positive from the stack with no layer, so the calculation doesn't show which way it moves a threshold.", "threshold_shift_of_all_cells_V": {"mean": -0.226, "standard_error": 0.074, "cells": 128, "mean_from_the_stack_with_no_layer": 0.039}, "r2SCAN": {"vacuum_step_hafnia_less_silica_eV": -1.007, "slab_gap_eV": 3.117, "highest_filled_state_shares": {"Si": 0.0, "O": 0.95, "Hf": 0.05, "Y": 0.0, "Mo": 0.0}, "lowest_empty_state_shares": {"Si": 0.01, "O": 0.4, "Hf": 0.03, "Y": 0.0, "Mo": 0.56}, "threshold_shift_V": -1.135, "largest_force_left_eV_per_angstrom": 0.109, "dopants": {"Mo": {"effective_coordination_number": 3.79, "oxygen_bond_angstrom": 1.764, "share_of_its_oxygens_on_Si": 0.19, "share_of_its_oxygens_on_Hf": 0.44}, "Y": {"effective_coordination_number": 4.89, "oxygen_bond_angstrom": 2.236, "share_of_its_oxygens_on_Si": 0.53, "share_of_its_oxygens_on_Hf": 0.35}}, "Si_O_Si_bridges": 43, "oxygens_on_one_Si": 10, "O_O_bonds": 0}, "structure_from_the_learned_potentials": {"cell_angstrom": [10.5, 10.5, 30.0], "elements": "Si Si O O O Si O Si Si O O Si O O Si O O O O O O Si O O Si Si Si Si O O O Si O O O O Si O Si O O O O O Si O O O Si O O Si O Si O O Si O O O Si O Si O O O O O Si O Si O Hf O Hf O O O O O O O O O Hf Hf Hf Hf O O O O O O O Hf Hf Hf O O O O O Hf Hf O O O O Hf O Hf O O O Hf O Hf Hf O Hf O O Hf O O O O Hf Hf Hf O Hf O O O O O Hf O Hf O O O O Y O Mo O O O O Mo Y Y O O O Y O O O Mo O Mo O O O O O", "tags": "11010011101110000100101101000010011000100000001101111100010111110011101111111111112121212122211211222122222122221212212212121221212111212111122211111111111111111111111111", "positions_angstrom": [[7.398, 6.928, 11.683], [5.596, 7.439, 9.358], [6.332, 1.3, 5.116], [4.774, 4.525, 11.652], [5.314, 8.679, 8.323], [4.929, 1.329, 5.97], [4.399, 1.844, 11.571], [8.512, 4.171, 10.469], [4.115, 9.431, 13.794], [9.841, 3.925, 6.843], [7.692, 5.42, 11.108], [8.636, 1.265, 11.939], [1.888, 3.522, 11.206], [1.359, 10.039, 5.363], [8.41, 9.022, 7.31], [3.289, 8.158, 5.543], [5.456, 6.79, 6.339], [10.055, 4.656, 10.551], [3.045, 9.826, 7.556], [9.927, 9.384, 6.881], [4.251, 6.578, 9.904], [8.284, 3.799, 7.305], [2.077, 0.402, 11.432], [10.474, 9.536, 10.548], [10.483, 0.13, 6.008], [0.689, 10.17, 11.904], [7.74, 1.018, 5.89], [6.879, 6.454, 7.034], [4.402, 2.863, 6.05], [0.426, 1.409, 6.878], [8.379, 2.749, 11.282], [3.821, 6.833, 6.322], [3.861, 0.31, 5.279], [0.906, 9.041, 13.03], [7.728, 1.103, 13.288], [8.003, 7.577, 6.705], [0.567, 2.962, 7.269], [3.082, 6.84, 7.8], [0.948, 4.06, 10.023], [7.867, 2.301, 6.877], [8.279, 9.181, 8.902], [9.19, 0.723, 5.137], [6.716, 6.516, 8.653], [3.444, 5.372, 5.696], [4.472, 10.071, 8.329], [1.948, 3.514, 6.695], [6.018, 0.145, 20.83], [4.153, 10.489, 9.817], [2.856, 9.693, 5.925], [8.029, 8.216, 15.463], [5.955, 2.998, 13.388], [3.244, 5.722, 8.917], [6.15, 7.726, 10.834], [7.195, 2.34, 14.156], [8.104, 3.951, 8.896], [0.556, 2.949, 8.887], [3.469, 4.04, 6.645], [6.624, 6.836, 13.067], [7.447, 10.14, 6.672], [10.181, 0.922, 12.312], [4.636, 3.174, 12.471], [3.577, 7.923, 13.858], [2.051, 4.15, 12.719], [2.4, 5.764, 12.792], [3.98, 4.497, 8.15], [5.157, 0.792, 7.503], [1.802, 5.337, 9.458], [8.097, 0.092, 10.962], [3.676, 0.447, 11.277], [7.414, 4.981, 6.609], [8.879, 9.276, 10.417], [8.623, 7.932, 11.326], [0.735, 6.758, 20.696], [5.79, 8.013, 21.189], [9.348, 3.701, 19.329], [6.009, 4.266, 17.609], [9.379, 7.544, 21.095], [0.111, 5.866, 15.548], [7.84, 4.947, 19.815], [8.972, 3.914, 17.216], [2.324, 10.09, 17.33], [2.355, 0.188, 20.802], [2.393, 9.644, 24.875], [6.99, 7.482, 19.004], [2.391, 2.96, 23.35], [2.476, 3.888, 19.48], [5.89, 8.209, 23.356], [7.497, 6.706, 20.703], [4.141, 6.806, 22.87], [5.914, 2.644, 21.252], [9.393, 9.64, 24.88], [7.641, 9.328, 23.063], [2.39, 1.584, 24.822], [5.798, 5.452, 21.108], [0.678, 3.917, 13.452], [4.143, 0.295, 24.447], [4.119, 6.596, 20.763], [0.68, 6.4, 17.369], [2.392, 6.834, 24.825], [0.642, 9.327, 23.06], [0.644, 6.806, 22.869], [4.121, 7.827, 19.03], [0.641, 4.077, 23.057], [5.891, 2.961, 23.35], [7.642, 0.293, 24.448], [2.389, 4.392, 24.876], [7.64, 6.808, 22.869], [2.311, 5.412, 20.83], [4.14, 1.556, 22.866], [7.642, 5.544, 24.449], [0.644, 1.556, 22.864], [9.392, 2.96, 23.35], [9.452, 0.323, 21.131], [5.893, 4.389, 24.879], [4.161, 2.708, 19.355], [4.141, 5.544, 24.451], [7.643, 1.556, 22.865], [2.5, 9.295, 19.315], [0.642, 5.543, 24.448], [9.392, 6.831, 24.823], [5.923, 9.157, 19.35], [4.142, 4.078, 23.062], [2.442, 8.013, 21.188], [9.392, 8.21, 23.354], [0.705, 2.684, 19.19], [4.145, 9.33, 23.058], [9.392, 1.58, 24.818], [9.442, 2.867, 21.179], [2.393, 8.21, 23.353], [4.196, 1.254, 20.735], [0.642, 0.295, 24.446], [8.484, 3.23, 14.57], [5.946, 3.957, 19.719], [4.224, 5.18, 19.23], [5.891, 9.638, 24.884], [1.15, 1.821, 15.858], [9.392, 4.39, 24.877], [7.913, 10.046, 19.179], [7.733, 1.199, 20.787], [5.619, 9.532, 14.43], [0.63, 1.307, 20.776], [5.893, 1.578, 24.817], [7.642, 4.078, 23.06], [5.889, 6.829, 24.825], [5.445, 6.981, 15.967], [10.44, 3.651, 15.32], [0.459, 10.186, 19.158], [6.385, 8.467, 15.739], [2.198, 7.251, 16.356], [2.372, 2.684, 21.225], [4.23, 10.358, 19.191], [4.291, 9.798, 12.244], [7.289, 3.866, 16.422], [4.55, 6.516, 12.306], [3.907, 6.277, 17.35], [6.615, 2.241, 15.728], [3.293, 3.327, 13.418], [3.771, 1.944, 16.684], [1.441, 7.252, 14.179], [3.178, 0.02, 14.56], [7.142, 5.184, 15.421], [7.618, 2.484, 19.21], [2.603, 0.871, 16.123], [6.124, 9.39, 17.228], [9.456, 9.696, 18.222], [1.376, 7.596, 18.965], [9.389, 0.236, 16.897], [2.071, 4.887, 17.676], [10.472, 5.436, 19.296], [9.71, 8.06, 17.614]]}, "structure_after_r2SCAN": {"cell_angstrom": [10.5, 10.5, 30.0], "elements": "Si Si O O O Si O Si Si O O Si O O Si O O O O O O Si O O Si Si Si Si O O O Si O O O O Si O Si O O O O O Si O O O Si O O Si O Si O O Si O O O Si O Si O O O O O Si O Si O Hf O Hf O O O O O O O O O Hf Hf Hf Hf O O O O O O O Hf Hf Hf O O O O O Hf Hf O O O O Hf O Hf O O O Hf O Hf Hf O Hf O O Hf O O O O Hf Hf Hf O Hf O O O O O Hf O Hf O O O O Y O Mo O O O O Mo Y Y O O O Y O O O Mo O Mo O O O O O", "tags": "11010011101110000100101101000010011000100000001101111100010111110011101111111111112121212122211211222122222122221212212212121221212111212111122211111111111111111111111111", "positions_angstrom": [[7.385, 6.95, 11.669], [5.595, 7.441, 9.355], [6.332, 1.3, 5.116], [4.746, 4.604, 11.676], [5.314, 8.679, 8.323], [4.929, 1.329, 5.97], [4.328, 1.936, 11.521], [8.495, 4.199, 10.462], [3.996, 9.557, 13.865], [9.841, 3.925, 6.843], [7.674, 5.448, 11.087], [8.627, 1.316, 11.977], [1.762, 3.561, 11.317], [1.359, 10.039, 5.363], [8.41, 9.022, 7.31], [3.289, 8.158, 5.543], [5.456, 6.79, 6.339], [10.032, 4.701, 10.519], [3.045, 9.826, 7.556], [9.927, 9.384, 6.881], [4.255, 6.588, 9.9], [8.284, 3.799, 7.305], [2.057, 0.439, 11.347], [10.437, 9.597, 10.514], [10.483, 0.13, 6.008], [0.674, 10.232, 11.852], [7.74, 1.018, 5.89], [6.879, 6.454, 7.034], [4.402, 2.863, 6.05], [0.426, 1.409, 6.878], [8.371, 2.785, 11.283], [3.821, 6.833, 6.322], [3.861, 0.31, 5.279], [0.886, 9.102, 12.973], [7.81, 1.249, 13.387], [8.003, 7.577, 6.705], [0.567, 2.962, 7.269], [3.082, 6.84, 7.8], [0.924, 4.062, 10.044], [7.867, 2.301, 6.877], [8.279, 9.181, 8.902], [9.19, 0.723, 5.137], [6.716, 6.516, 8.653], [3.444, 5.372, 5.696], [4.472, 10.071, 8.329], [1.948, 3.514, 6.695], [5.83, 0.652, 20.992], [4.184, 10.481, 9.832], [2.856, 9.693, 5.925], [7.873, 8.659, 15.747], [5.916, 2.997, 13.359], [3.251, 5.724, 8.923], [6.144, 7.76, 10.823], [7.188, 2.498, 14.194], [8.104, 3.951, 8.896], [0.556, 2.949, 8.887], [3.469, 4.04, 6.645], [6.613, 6.857, 13.049], [7.447, 10.14, 6.672], [10.188, 0.986, 12.282], [4.595, 3.235, 12.464], [3.536, 8.018, 13.913], [2.016, 4.246, 12.799], [2.409, 5.848, 12.818], [3.98, 4.497, 8.15], [5.157, 0.792, 7.503], [1.825, 5.303, 9.474], [8.067, 0.109, 11.037], [3.661, 0.505, 11.259], [7.414, 4.981, 6.609], [8.847, 9.313, 10.426], [8.609, 7.958, 11.319], [0.554, 7.253, 20.794], [5.609, 8.508, 21.333], [9.141, 4.179, 19.422], [5.855, 4.471, 17.727], [9.202, 8.03, 21.22], [-0.05, 6.148, 15.661], [7.647, 5.442, 19.911], [8.746, 4.245, 17.295], [2.184, 10.407, 17.443], [2.15, 0.703, 20.958], [2.201, 10.161, 25.012], [6.842, 8.019, 19.155], [2.199, 3.477, 23.486], [2.285, 4.385, 19.613], [5.698, 8.726, 23.492], [7.319, 7.195, 20.833], [3.949, 7.322, 23.006], [5.708, 3.155, 21.381], [9.2, 10.157, 25.017], [7.449, 9.844, 23.199], [2.198, 2.1, 24.959], [5.615, 5.948, 21.226], [0.699, 4.133, 13.66], [3.951, 0.811, 24.584], [3.943, 7.082, 20.903], [0.453, 6.852, 17.446], [2.2, 7.351, 24.962], [0.449, 9.844, 23.196], [0.452, 7.323, 23.005], [3.956, 8.34, 19.204], [0.449, 4.594, 23.194], [5.699, 3.477, 23.487], [7.45, 0.81, 24.585], [2.197, 4.909, 25.013], [7.448, 7.324, 23.006], [2.132, 5.918, 20.954], [3.948, 2.073, 23.003], [7.45, 6.06, 24.585], [0.452, 2.072, 23.001], [9.2, 3.476, 23.486], [9.275, 0.814, 21.287], [5.701, 4.905, 25.016], [3.947, 3.188, 19.47], [3.949, 6.061, 24.587], [7.451, 2.072, 23.002], [2.311, 9.78, 19.488], [0.45, 6.06, 24.584], [9.2, 7.347, 24.959], [5.739, 9.674, 19.521], [3.95, 4.595, 23.198], [2.233, 8.524, 21.314], [9.2, 8.726, 23.49], [0.51, 3.178, 19.314], [3.953, 9.847, 23.195], [9.2, 2.096, 24.955], [9.249, 3.373, 21.3], [2.201, 8.727, 23.489], [3.993, 1.762, 20.878], [0.45, 0.811, 24.582], [8.39, 3.496, 14.607], [5.767, 4.437, 19.837], [4.051, 5.672, 19.34], [5.699, 10.155, 25.021], [1.138, 2.151, 15.941], [9.2, 4.907, 25.014], [7.735, 10.568, 19.308], [7.555, 1.691, 20.946], [5.465, 9.746, 14.568], [0.435, 1.82, 20.922], [5.701, 2.095, 24.954], [7.45, 4.595, 23.196], [5.697, 7.346, 24.962], [5.349, 7.36, 16.278], [10.296, 3.933, 15.479], [0.276, 10.657, 19.297], [6.222, 8.876, 16.008], [1.952, 7.665, 16.373], [2.179, 3.2, 21.361], [4.024, 10.856, 19.365], [4.237, 9.92, 12.319], [7.055, 4.049, 16.49], [4.538, 6.602, 12.352], [3.627, 6.847, 17.52], [6.576, 2.382, 15.757], [3.271, 3.389, 13.434], [3.806, 2.04, 16.638], [1.364, 7.36, 14.182], [2.978, 0.093, 14.612], [6.752, 5.289, 15.418], [7.44, 2.948, 19.366], [2.518, 1.081, 16.148], [5.885, 9.921, 17.399], [9.273, 10.169, 18.367], [1.277, 8.026, 19.042], [9.228, 0.672, 17.01], [1.863, 5.374, 17.82], [10.261, 5.928, 19.408], [9.539, 8.511, 17.82]]}, "run_times": ["melt and quench of 2 cells with the learned potential PET-MAD, 64 runs (170 atoms): 2,051 to 5,493 s each on 4 vCPUs (AMD EPYC, Intel Xeon).", "r²SCAN relaxation, 128 runs (170 atoms): 131 to 1,350 s each on 16 vCPUs (AMD EPYC, Intel Xeon).", "HSE06 single point, 4 runs (170 atoms): 487 to 845 s each on 16 vCPUs (AMD EPYC, Intel Xeon)."]}